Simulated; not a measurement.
{"material": "amorphous SiO₂/largely crystalline HfO₂ with an oxide layer of 50% Mo and 50% Tm", "family": "dipole layers between amorphous silica and largely crystalline hafnia", "design": {"dopant": "Mo", "codopant": "Tm", "share": 50}, "added_cations_1e14_per_cm2": {"Mo": 3.63, "Tm": 3.63}, "method": "Learned potentials made this structure. NEP89 quenched the two films, and PET-MAD relaxed them, and then, with every mass set to 25 u, melted the middle of the stack at 5000 K, held it at 3200 K for 4.5 ps, cooled it to 1400 K in 9 ps and then to 100 K, and relaxed it. r²SCAN in our DFT code at 500 eV (PAW, Γ point, dipole correction) then relaxed it for up to 12 steps, towards 0.12 eV/Å. Atoms tagged 0 stayed where the potentials put them, and those tagged 2 moved as one body. The undoped stacks' and crystalline oxides' values were calculated beforehand in our DFT code, with the same PAW files. A threshold shift is the vacuum step of a blank, which is the same stack with a layer of HfO₂, less this stack's. The learned potential is poor for open 4f shells, so it melted Lu in place of Tm, and only the DFT relaxation tells the two apart. There Tm is trivalent, with its 4f electrons held in the core, so their levels are left out of the gap.", "check_against_measurements": "This method missed its check: for six elements, differences between mean shifts were 0.32 V off, where 0.25 was allowed and predicting no change gives 0.44. That supports a large change's direction, and not its size. The other quantities are unchecked. No measured shift was compared for Mo. No measured shift was compared for Tm.", "limits": "There is no silicon channel, gate metal or fixed charge, and the layer was put at the interface by hand. The potentials have no explicit long-range electrostatics. PET-MAD's energies favour large dipoles more than r²SCAN's do, so it probably exaggerates differences between layers. The slab's free faces can set its gap. The melt's height is fixed by an assumed volume for each oxide, which the added thickness mostly repeats.", "note": "This is one small glass. Its step scatters from glass to glass by 0.6 to 1.2 V, depending on the layer, so only the mean of many is a prediction. A state's shares are as our DFT code divides it among the atoms, and another division would give other shares.", "caution": "Some of these results are doubtful; see the notes after them.", "zero_of_the_shifts": "The blank only adds HfO₂ to HfO₂, which should shift nothing, yet its vacuum step lies 0.26 ± 0.05 V from that of the stack with no layer, for an unknown cause. So the zero of these shifts is unsure by about that much, and those from the blank were mostly more negative than the measured ones. This layer's mean shift is negative from the blank and positive from the stack with no layer, so the calculation doesn't show which way it moves a threshold.", "threshold_shift_of_all_cells_V": {"mean": -0.023, "standard_error": 0.073, "cells": 126, "mean_from_the_stack_with_no_layer": 0.239}, "r2SCAN": {"vacuum_step_hafnia_less_silica_eV": -2.196, "slab_gap_eV": 2.237, "highest_filled_state_shares": {"O": 0.96, "Si": 0.03, "Hf": 0.0, "Tm": 0.01, "Mo": 0.0}, "lowest_empty_state_shares": {"O": 0.39, "Si": 0.0, "Hf": 0.02, "Tm": 0.0, "Mo": 0.58}, "threshold_shift_V": 0.603, "largest_force_left_eV_per_angstrom": 0.574, "dopants": {"Mo": {"effective_coordination_number": 3.73, "oxygen_bond_angstrom": 1.773, "share_of_its_oxygens_on_Si": 0.06, "share_of_its_oxygens_on_Hf": 0.38}, "Tm": {"effective_coordination_number": 5.05, "oxygen_bond_angstrom": 2.183, "share_of_its_oxygens_on_Si": 0.38, "share_of_its_oxygens_on_Hf": 0.29}}, "Si_O_Si_bridges": 44, "oxygens_on_one_Si": 8, "O_O_bonds": 0}, "structure_from_the_learned_potentials": {"cell_angstrom": [10.5, 10.5, 30.0], "elements": "O O O Si O O Si O O Si Si Si O O Si Si O Si O Si O Si Si Si O O Si O Si O O O Si Si O O Si O O Si O O Si O O O O O O O O O O Si O Si Si O O Si O O O O O O O O Si O O O O O O O Hf Hf Hf Hf Hf Hf O Hf O Hf O O O O Hf O Hf O O O Hf O O Hf O O O O O O Hf Hf O O O O Hf Hf O O O O O O O O O O Hf O O O O O Hf Hf Hf Hf O Hf O Hf O O O O O Hf Tm O O O O O O O O O O Tm O O O Mo O Mo Tm O Mo Tm O Mo O O", "tags": "10010000100000111011110111110010001010000100001011110011000110000111010121122221211111121222112222112211111121212121211121222121221122221212122111111111111111111111111111", "positions_angstrom": [[1.84, 7.366, 14.759], [1.394, 6.51, 7.425], [8.62, 4.161, 5.167], [0.548, 6.563, 11.062], [8.257, 10.079, 8.707], [5.277, 7.773, 5.639], [3.845, 8.242, 6.207], [9.301, 0.424, 6.606], [5.066, 8.342, 10.101], [4.896, 7.31, 8.918], [1.675, 0.043, 8.793], [8.517, 4.153, 8.295], [9.757, 8.275, 7.339], [2.667, 0.768, 7.756], [8.424, 10.328, 10.311], [7.014, 2.532, 11.125], [5.796, 2.408, 12.176], [6.628, 7.547, 6.493], [4.258, 5.97, 9.578], [3.652, 0.906, 10.953], [3.989, 1.932, 9.778], [5.91, 6.721, 12.672], [4.367, 3.67, 6.21], [5.81, 9.148, 11.274], [9.911, 10.078, 10.764], [9.786, 5.655, 11.6], [8.284, 5.223, 11.178], [0.781, 7.78, 12.039], [2.022, 5.938, 6.042], [6.277, 7.185, 8.06], [5.835, 8.348, 12.67], [3.202, 4.806, 6.076], [3.911, 0.792, 6.745], [8.727, 9.536, 7.257], [6.418, 2.782, 9.612], [3.847, 7.892, 7.811], [0.634, 0.023, 15.557], [3.892, 2.138, 5.787], [4.679, 3.568, 7.799], [0.535, 7.675, 8.145], [0.061, 2.708, 6.336], [6.104, 0.133, 17.55], [7.195, 4.681, 5.838], [7.486, 8.92, 6.425], [1.434, 8.998, 8.389], [0.747, 5.16, 5.325], [7.078, 6.228, 11.613], [3.81, 9.864, 5.965], [0.108, 7.058, 9.567], [7.357, 9.302, 10.943], [6.231, 6.123, 14.099], [3.266, 1.731, 12.296], [7.202, 4.192, 7.376], [10.064, 4.243, 5.987], [4.375, 6.382, 12.182], [3.584, 5.566, 11.024], [5.148, 2.332, 8.728], [7.341, 6.294, 5.776], [0.371, 0.977, 8.592], [4.315, 3.006, 12.571], [2.293, 0.093, 10.366], [2.702, 7.331, 5.453], [9.688, 4.899, 7.438], [8.979, 2.593, 8.412], [5.714, 4.137, 5.36], [1.974, 5.749, 10.957], [3.894, 4.036, 11.387], [8.27, 5.054, 9.574], [9.943, 1.676, 7.46], [3.36, 1.417, 17.579], [5.21, 1.019, 7.741], [4.918, 10.487, 11.304], [9.967, 0.779, 24.833], [8.524, 0.678, 17.903], [1.04, 1.285, 18.934], [1.218, 3.172, 22.817], [2.97, 4.59, 23.298], [1.217, 1.927, 24.404], [8.223, 7.172, 24.408], [8.172, 3.17, 20.669], [6.469, 4.591, 23.297], [10.005, 0.065, 19.355], [1.544, 6.46, 19.075], [1.229, 5.056, 20.556], [7.843, 4.8, 16.214], [1.46, 2.812, 17.444], [6.297, 1.999, 20.247], [8.229, 8.421, 22.825], [8.358, 9.166, 19.268], [1.219, 5.7, 23.017], [9.97, 9.836, 23.311], [1.221, 8.422, 22.824], [1.308, 8.111, 20.738], [9.925, 4.192, 21.04], [9.973, 8.468, 24.787], [2.969, 8.47, 24.781], [8.219, 1.925, 24.403], [2.967, 3.222, 24.773], [7.833, 4.02, 18.883], [3.305, 5.374, 18.103], [9.968, 3.221, 24.778], [4.718, 0.452, 23.014], [8.088, 6.434, 18.823], [9.932, 6.462, 16.948], [10.126, 9.536, 21.121], [3.071, 7.146, 17.099], [4.602, 8.149, 20.726], [6.297, 5.532, 19.366], [4.72, 5.704, 23.009], [4.535, 0.527, 15.148], [6.466, 3.221, 24.768], [3.01, 4.408, 21.262], [2.967, 9.838, 23.307], [2.827, 0.166, 19.307], [2.974, 6.027, 24.826], [6.339, 9.664, 21.087], [8.221, 0.448, 23.018], [4.667, 6.795, 19.22], [6.529, 7.053, 20.813], [2.015, 9.699, 16.077], [2.968, 0.782, 24.829], [2.75, 4.117, 16.671], [1.216, 0.45, 23.02], [4.716, 3.178, 22.814], [6.468, 9.839, 23.306], [6.484, 4.382, 21.14], [6.47, 6.028, 24.825], [2.935, 9.373, 13.108], [8.224, 3.172, 22.816], [8.221, 5.701, 23.014], [8.407, 7.79, 20.718], [6.925, 0.28, 19.566], [4.717, 1.927, 24.398], [4.722, 7.174, 24.404], [9.969, 6.026, 24.83], [9.97, 4.587, 23.302], [5.814, 2.7, 16.4], [1.22, 7.173, 24.409], [4.726, 4.168, 19.08], [6.471, 8.47, 24.778], [2.867, 9.602, 21.09], [4.72, 8.426, 22.822], [6.466, 0.781, 24.827], [4.571, 3.109, 20.743], [5.077, 7.871, 17.266], [10.154, 3.826, 17.532], [7.941, 1.249, 10.932], [4.572, 8.276, 15.202], [0.389, 10.314, 14.034], [3.508, 1.566, 20.393], [1.166, 9.194, 18.948], [2.913, 7.067, 21.171], [0.678, 1.497, 16.132], [7.232, 8.427, 16.71], [4.402, 9.362, 18.981], [0.89, 9.762, 12.089], [8.705, 1.256, 20.333], [5.385, 5.733, 17.185], [1.889, 3.962, 19.065], [2.943, 8.683, 14.69], [4.356, 3.598, 14.038], [8.898, 5.128, 17.518], [1.109, 7.756, 17.224], [7.932, 3.732, 11.711], [8.148, 9.912, 16.574], [5.628, 4.649, 15.33], [10.023, 9.53, 16.433], [4.931, 1.24, 16.626], [7.7, 0.174, 15.154], [10.194, 6.851, 20.869]]}, "structure_after_r2SCAN": {"cell_angstrom": [10.5, 10.5, 30.0], "elements": "O O O Si O O Si O O Si Si Si O O Si Si O Si O Si O Si Si Si O O Si O Si O O O Si Si O O Si O O Si O O Si O O O O O O O O O O Si O Si Si O O Si O O O O O O O O Si O O O O O O O Hf Hf Hf Hf Hf Hf O Hf O Hf O O O O Hf O Hf O O O Hf O O Hf O O O O O O Hf Hf O O O O Hf Hf O O O O O O O O O O Hf O O O O O Hf Hf Hf Hf O Hf O Hf O O O O O Hf Tm O O O O O O O O O O Tm O O O Mo O Mo Tm O Mo Tm O Mo O O", "tags": "10010000100000111011110111110010001010000100001011110011000110000111010121122221211111121222112222112211111121212121211121222121221122221212122111111111111111111111111111", "positions_angstrom": [[1.587, 7.383, 14.911], [1.394, 6.51, 7.425], [8.62, 4.161, 5.167], [0.498, 6.565, 11.061], [8.257, 10.079, 8.707], [5.277, 7.773, 5.639], [3.845, 8.242, 6.207], [9.301, 0.424, 6.606], [5.053, 8.31, 10.134], [4.896, 7.31, 8.918], [1.675, 0.043, 8.793], [8.517, 4.153, 8.295], [9.757, 8.275, 7.339], [2.667, 0.768, 7.756], [8.387, 10.286, 10.321], [6.97, 2.507, 11.122], [5.729, 2.453, 12.156], [6.628, 7.547, 6.493], [4.255, 5.957, 9.565], [3.682, 0.841, 10.951], [4.024, 1.878, 9.797], [5.871, 6.633, 12.755], [4.367, 3.67, 6.21], [5.818, 9.071, 11.323], [9.881, 10.149, 10.841], [9.791, 5.585, 11.592], [8.28, 5.15, 11.205], [0.608, 7.794, 12.06], [2.022, 5.938, 6.042], [6.277, 7.185, 8.06], [5.857, 8.266, 12.722], [3.202, 4.806, 6.076], [3.911, 0.792, 6.745], [8.727, 9.536, 7.257], [6.41, 2.805, 9.611], [3.847, 7.892, 7.811], [0.449, -0.322, 15.817], [3.892, 2.138, 5.787], [4.679, 3.568, 7.799], [0.535, 7.675, 8.145], [0.061, 2.708, 6.336], [5.577, -0.206, 17.429], [7.195, 4.681, 5.838], [7.486, 8.92, 6.425], [1.434, 8.998, 8.389], [0.747, 5.16, 5.325], [7.088, 6.108, 11.763], [3.81, 9.864, 5.965], [0.081, 7.07, 9.568], [7.363, 9.206, 10.946], [6.035, 6.036, 14.223], [3.224, 1.659, 12.275], [7.202, 4.192, 7.376], [10.064, 4.243, 5.987], [4.385, 6.305, 12.168], [3.559, 5.557, 10.997], [5.148, 2.332, 8.728], [7.341, 6.294, 5.776], [0.371, 0.977, 8.592], [4.215, 2.985, 12.529], [2.313, 0.041, 10.359], [2.702, 7.331, 5.453], [9.688, 4.899, 7.438], [8.979, 2.593, 8.412], [5.714, 4.137, 5.36], [1.965, 5.845, 10.967], [3.75, 3.999, 11.351], [8.239, 5.03, 9.596], [9.943, 1.676, 7.46], [2.964, 1.071, 17.787], [5.21, 1.019, 7.741], [4.926, 10.423, 11.378], [9.503, 0.171, 24.945], [8.11, 0.1, 17.915], [0.58, 0.715, 19.046], [0.754, 2.565, 22.929], [2.506, 3.982, 23.411], [0.754, 1.319, 24.517], [7.76, 6.564, 24.52], [7.684, 2.622, 20.742], [6.006, 3.983, 23.41], [9.478, -0.471, 19.502], [1.124, 5.914, 19.193], [0.751, 4.515, 20.719], [7.633, 4.322, 16.262], [1.039, 2.351, 17.639], [5.805, 1.417, 20.27], [7.765, 7.813, 22.938], [7.799, 8.672, 19.44], [0.756, 5.092, 23.13], [9.507, 9.228, 23.423], [0.757, 7.814, 22.937], [0.876, 7.548, 20.812], [9.456, 3.616, 21.166], [9.51, 7.86, 24.9], [2.505, 7.862, 24.893], [7.755, 1.317, 24.515], [2.503, 2.614, 24.886], [7.395, 3.559, 18.981], [2.82, 4.901, 18.309], [9.504, 2.613, 24.891], [4.254, -0.156, 23.126], [7.739, 5.964, 19.012], [9.561, 6.076, 17.1], [9.635, 8.933, 21.227], [2.754, 6.593, 17.199], [4.19, 7.622, 20.86], [5.874, 5.041, 19.429], [4.257, 5.096, 23.122], [3.732, 0.353, 15.152], [6.003, 2.613, 24.881], [2.565, 3.854, 21.393], [2.503, 9.23, 23.419], [2.373, -0.34, 19.374], [2.51, 5.419, 24.939], [5.847, 9.126, 21.255], [7.757, -0.16, 23.131], [4.223, 6.338, 19.315], [6.092, 6.513, 20.928], [1.687, 9.387, 16.587], [2.505, 0.174, 24.942], [2.257, 3.68, 16.85], [0.753, -0.158, 23.132], [4.252, 2.57, 22.927], [6.005, 9.231, 23.419], [6.002, 3.804, 21.244], [6.007, 5.42, 24.938], [2.92, 9.001, 13.025], [7.761, 2.564, 22.929], [7.758, 5.093, 23.127], [7.99, 7.234, 20.82], [6.241, -0.374, 19.593], [4.254, 1.32, 24.511], [4.258, 6.566, 24.517], [9.506, 5.418, 24.943], [9.507, 3.98, 23.415], [5.241, 2.406, 16.42], [0.757, 6.565, 24.521], [4.286, 3.7, 19.186], [6.008, 7.862, 24.891], [2.434, 9.037, 21.131], [4.256, 7.818, 22.935], [6.003, 0.173, 24.939], [4.115, 2.576, 20.83], [4.721, 7.455, 17.351], [9.787, 3.448, 17.793], [7.807, 1.167, 10.948], [4.136, 8.302, 15.486], [0.937, 10.063, 14.272], [3.011, 1.031, 20.515], [0.702, 8.64, 19.047], [2.477, 6.518, 21.29], [0.157, 1.155, 16.269], [6.88, 8.095, 16.7], [4.259, 9.018, 19.163], [0.944, 9.753, 12.08], [8.231, 0.738, 20.403], [5.268, 5.367, 17.338], [1.478, 3.412, 19.27], [2.618, 8.762, 14.702], [4.23, 3.548, 14.005], [8.553, 4.73, 17.664], [0.831, 7.345, 17.173], [7.97, 3.64, 11.714], [7.813, 9.548, 16.446], [5.545, 4.422, 15.393], [9.668, 9.114, 16.181], [4.393, 0.926, 16.634], [7.274, -0.088, 15.11], [9.784, 6.272, 21.011]]}, "notes_on_the_results": {"known_limit": "Where our DFT code holds a lanthanide's 4f shell in the core, it uses pslibrary's PAW files with an added f projector. That projector was set by agreement with VASP, so a repeat in VASP isn't wholly independent. "}, "run_times": ["melt and quench of 2 cells with the learned potential PET-MAD, 64 runs (170 atoms): 2,460 to 6,256 s each on 4 vCPUs (AMD EPYC, Intel Xeon).", "r²SCAN relaxation in our DFT code, 127 runs (170 atoms): 142 to 1,276 s each on 16 vCPUs (AMD EPYC, Intel Xeon).", "HSE06 single point in our DFT code, 4 runs (170 atoms): 620 to 1,234 s each on 16 vCPUs (AMD EPYC, Intel Xeon)."]}